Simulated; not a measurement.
{"series": "recombinative desorption, as the crystal changes (reaction: Cl* + H* → HCl(g); face: (001)-2×1; cover of the other sites: H; site: two neighbouring top atoms that aren't dimerised, of which only the first reacts; strain: strained by +1.5% in its plane)", "what_changes": "the crystal", "about": "These values are gathered from the members' own records, and the series may have further members that aren't given here. A pair of members is compared in the methods that have both. The methods disagree on it if two put it in opposite orders, each by more than any stated margin, and it's otherwise too close to tell if one is within that margin. Signs are counted likewise. A percentage is null where the mean size is within the margin. Agreement between methods doesn't show that they're right.", "quantities": [{"quantity": "the barrier from the lowest earlier minimum on the surface to the saddle, in eV", "methods_and_checks": ["Plane-wave PAW DFT on slabs in the DFT code, with no zero-point terms. A learned potential proposed the structures, r²SCAN+rVV10 converged them, and any other method is a single point on those. This sort of step missed our check against measurements. Against 6 measured barriers to the desorption of H₂ from Si, Ge and diamond, and of HCl and HBr from Ge, with zero-point terms added and the lowest of our mechanisms for each, r²SCAN+rVV10 was off by 0.33 eV on average (15% of their mean size), and too high in 4. On the same structures the error was 0.34 eV (15%) in HSE06-D3(BJ), 0.43 eV (19%) in rev-vdW-DF2, 0.49 eV (21%) in RPBE. Of 8 differences over 0.3 eV between those cases, r²SCAN+rVV10 had the right sign in 8, and was off by 0.63 eV (39%) on average. Most of the references rest on desorption peaks with an assumed prefactor, and are uncertain by about 15%. The largest misses, on diamond, are each for one mechanism. RPBE has no dispersion term, so can put a state that dispersion binds, as it does a large adsorbed molecule, far too high. The methods' agreement is therefore also counted without it. A value “on a cluster” is a hybrid's on the slab, corrected to the named method on a cluster that is cut from it, and so isn't independent of that hybrid's."], "members": [{"member": "Ge, with both atoms from the first of two neighbouring top atoms that aren't dimerised (GeH–Cl and GeH–H)", "r²SCAN+rVV10": 1.93, "CCSD(T) on a cluster": 2.19, "HSE06-D3(BJ)": 2.02, "rev-vdW-DF2": 1.68, "RPBE": 1.64, "ωB97M-V": 2.23}, {"member": "Si, with both atoms from the first of two neighbouring top atoms that aren't dimerised (SiH–Cl and SiH–H)", "r²SCAN+rVV10": 2.72, "CCSD(T) on a cluster": 2.99, "HSE06-D3(BJ)": 2.72, "rev-vdW-DF2": 2.46, "RPBE": 2.36, "ωB97M-V": 2.98}], "agreement": {"margin": 0.03, "all methods but CCSD(T) on a cluster and RPBE": {"on_each_member's_sign": {"agree": 2, "disagree": 0}, "on_each_pair's_order": {"agree": 1, "disagree": 0}}, "all methods": {"on_each_member's_sign": {"agree": 2, "disagree": 0}, "on_each_pair's_order": {"agree": 1, "disagree": 0}}, "HSE06-D3(BJ) against r²SCAN+rVV10": {"on_each_member's_sign": {"agree": 2, "disagree": 0}, "on_each_pair's_order": {"agree": 1, "disagree": 0}, "mean_difference": 0.045, "mean_absolute_difference_as_percent_of_the_mean_size": 1.9, "mean_absolute_difference_in_changes_between_members_as_percent_of_their_mean_size": 11.4}, "rev-vdW-DF2 against r²SCAN+rVV10": {"on_each_member's_sign": {"agree": 2, "disagree": 0}, "on_each_pair's_order": {"agree": 1, "disagree": 0}, "mean_difference": -0.255, "mean_absolute_difference_as_percent_of_the_mean_size": 11.0, "mean_absolute_difference_in_changes_between_members_as_percent_of_their_mean_size": 1.3}, "ωB97M-V against r²SCAN+rVV10": {"on_each_member's_sign": {"agree": 2, "disagree": 0}, "on_each_pair's_order": {"agree": 1, "disagree": 0}, "mean_difference": 0.28, "mean_absolute_difference_as_percent_of_the_mean_size": 12.0, "mean_absolute_difference_in_changes_between_members_as_percent_of_their_mean_size": 5.1}, "CCSD(T) on a cluster against r²SCAN+rVV10": {"on_each_member's_sign": {"agree": 2, "disagree": 0}, "on_each_pair's_order": {"agree": 1, "disagree": 0}, "mean_difference": 0.265, "mean_absolute_difference_as_percent_of_the_mean_size": 11.4, "mean_absolute_difference_in_changes_between_members_as_percent_of_their_mean_size": 1.3}, "RPBE against r²SCAN+rVV10": {"on_each_member's_sign": {"agree": 2, "disagree": 0}, "on_each_pair's_order": {"agree": 1, "disagree": 0}, "mean_difference": -0.325, "mean_absolute_difference_as_percent_of_the_mean_size": 14.0, "mean_absolute_difference_in_changes_between_members_as_percent_of_their_mean_size": 8.9}}}, {"quantity": "the largest rise on the whole way from the reactants to the products, any desorption included, in eV", "methods_and_checks": ["Plane-wave PAW DFT on slabs in the DFT code, with no zero-point terms. A learned potential proposed the structures, r²SCAN+rVV10 converged them, and any other method is a single point on those. This sort of step missed our check against measurements. Against 6 measured barriers to the desorption of H₂ from Si, Ge and diamond, and of HCl and HBr from Ge, with zero-point terms added and the lowest of our mechanisms for each, r²SCAN+rVV10 was off by 0.33 eV on average (15% of their mean size), and too high in 4. On the same structures the error was 0.34 eV (15%) in HSE06-D3(BJ), 0.43 eV (19%) in rev-vdW-DF2, 0.49 eV (21%) in RPBE. Of 8 differences over 0.3 eV between those cases, r²SCAN+rVV10 had the right sign in 8, and was off by 0.63 eV (39%) on average. Most of the references rest on desorption peaks with an assumed prefactor, and are uncertain by about 15%. The largest misses, on diamond, are each for one mechanism. RPBE has no dispersion term, so can put a state that dispersion binds, as it does a large adsorbed molecule, far too high. The methods' agreement is therefore also counted without it. A value “on a cluster” is a hybrid's on the slab, corrected to the named method on a cluster that is cut from it, and so isn't independent of that hybrid's."], "members": [{"member": "Ge, with both atoms from the first of two neighbouring top atoms that aren't dimerised (GeH–Cl and GeH–H)", "r²SCAN+rVV10": 1.93, "CCSD(T) on a cluster": 2.19, "HSE06-D3(BJ)": 2.02, "rev-vdW-DF2": 1.68, "RPBE": 1.64, "ωB97M-V": 2.23}, {"member": "Si, with both atoms from the first of two neighbouring top atoms that aren't dimerised (SiH–Cl and SiH–H)", "r²SCAN+rVV10": 2.72, "CCSD(T) on a cluster": 2.99, "HSE06-D3(BJ)": 2.72, "rev-vdW-DF2": 2.46, "RPBE": 2.36, "ωB97M-V": 2.98}], "agreement": {"margin": 0.03, "all methods but CCSD(T) on a cluster and RPBE": {"on_each_member's_sign": {"agree": 2, "disagree": 0}, "on_each_pair's_order": {"agree": 1, "disagree": 0}}, "all methods": {"on_each_member's_sign": {"agree": 2, "disagree": 0}, "on_each_pair's_order": {"agree": 1, "disagree": 0}}, "HSE06-D3(BJ) against r²SCAN+rVV10": {"on_each_member's_sign": {"agree": 2, "disagree": 0}, "on_each_pair's_order": {"agree": 1, "disagree": 0}, "mean_difference": 0.045, "mean_absolute_difference_as_percent_of_the_mean_size": 1.9, "mean_absolute_difference_in_changes_between_members_as_percent_of_their_mean_size": 11.4}, "rev-vdW-DF2 against r²SCAN+rVV10": {"on_each_member's_sign": {"agree": 2, "disagree": 0}, "on_each_pair's_order": {"agree": 1, "disagree": 0}, "mean_difference": -0.255, "mean_absolute_difference_as_percent_of_the_mean_size": 11.0, "mean_absolute_difference_in_changes_between_members_as_percent_of_their_mean_size": 1.3}, "ωB97M-V against r²SCAN+rVV10": {"on_each_member's_sign": {"agree": 2, "disagree": 0}, "on_each_pair's_order": {"agree": 1, "disagree": 0}, "mean_difference": 0.28, "mean_absolute_difference_as_percent_of_the_mean_size": 12.0, "mean_absolute_difference_in_changes_between_members_as_percent_of_their_mean_size": 5.1}, "CCSD(T) on a cluster against r²SCAN+rVV10": {"on_each_member's_sign": {"agree": 2, "disagree": 0}, "on_each_pair's_order": {"agree": 1, "disagree": 0}, "mean_difference": 0.265, "mean_absolute_difference_as_percent_of_the_mean_size": 11.4, "mean_absolute_difference_in_changes_between_members_as_percent_of_their_mean_size": 1.3}, "RPBE against r²SCAN+rVV10": {"on_each_member's_sign": {"agree": 2, "disagree": 0}, "on_each_pair's_order": {"agree": 1, "disagree": 0}, "mean_difference": -0.325, "mean_absolute_difference_as_percent_of_the_mean_size": 14.0, "mean_absolute_difference_in_changes_between_members_as_percent_of_their_mean_size": 8.9}}}, {"quantity": "the reaction energy, in eV", "methods_and_checks": ["Plane-wave PAW DFT on slabs in the DFT code, with no zero-point terms. A learned potential proposed the structures, r²SCAN+rVV10 converged them, and any other method is a single point on those. This sort of step missed our check against measurements. Against 6 measured barriers to the desorption of H₂ from Si, Ge and diamond, and of HCl and HBr from Ge, with zero-point terms added and the lowest of our mechanisms for each, r²SCAN+rVV10 was off by 0.33 eV on average (15% of their mean size), and too high in 4. On the same structures the error was 0.34 eV (15%) in HSE06-D3(BJ), 0.43 eV (19%) in rev-vdW-DF2, 0.49 eV (21%) in RPBE. Of 8 differences over 0.3 eV between those cases, r²SCAN+rVV10 had the right sign in 8, and was off by 0.63 eV (39%) on average. Most of the references rest on desorption peaks with an assumed prefactor, and are uncertain by about 15%. The largest misses, on diamond, are each for one mechanism. RPBE has no dispersion term, so can put a state that dispersion binds, as it does a large adsorbed molecule, far too high. The methods' agreement is therefore also counted without it. A value “on a cluster” is a hybrid's on the slab, corrected to the named method on a cluster that is cut from it, and so isn't independent of that hybrid's."], "members": [{"member": "Ge, with both atoms from the first of two neighbouring top atoms that aren't dimerised (GeH–Cl and GeH–H)", "r²SCAN+rVV10": 1.53, "CCSD(T) on a cluster": 1.65, "HSE06-D3(BJ)": 1.53, "rev-vdW-DF2": 1.21, "RPBE": 0.89, "ωB97M-V": 1.66}, {"member": "Si, with both atoms from the first of two neighbouring top atoms that aren't dimerised (SiH–Cl and SiH–H)", "r²SCAN+rVV10": 2.53, "CCSD(T) on a cluster": 2.62, "HSE06-D3(BJ)": 2.5, "rev-vdW-DF2": 2.29, "RPBE": 1.91, "ωB97M-V": 2.63}], "agreement": {"margin": 0.03, "all methods but CCSD(T) on a cluster and RPBE": {"on_each_member's_sign": {"agree": 2, "disagree": 0}, "on_each_pair's_order": {"agree": 1, "disagree": 0}}, "all methods": {"on_each_member's_sign": {"agree": 2, "disagree": 0}, "on_each_pair's_order": {"agree": 1, "disagree": 0}}, "HSE06-D3(BJ) against r²SCAN+rVV10": {"on_each_member's_sign": {"agree": 2, "disagree": 0}, "on_each_pair's_order": {"agree": 1, "disagree": 0}, "mean_difference": -0.015, "mean_absolute_difference_as_percent_of_the_mean_size": 0.7, "mean_absolute_difference_in_changes_between_members_as_percent_of_their_mean_size": 3.0}, "rev-vdW-DF2 against r²SCAN+rVV10": {"on_each_member's_sign": {"agree": 2, "disagree": 0}, "on_each_pair's_order": {"agree": 1, "disagree": 0}, "mean_difference": -0.28, "mean_absolute_difference_as_percent_of_the_mean_size": 13.8, "mean_absolute_difference_in_changes_between_members_as_percent_of_their_mean_size": 8.0}, "ωB97M-V against r²SCAN+rVV10": {"on_each_member's_sign": {"agree": 2, "disagree": 0}, "on_each_pair's_order": {"agree": 1, "disagree": 0}, "mean_difference": 0.115, "mean_absolute_difference_as_percent_of_the_mean_size": 5.7, "mean_absolute_difference_in_changes_between_members_as_percent_of_their_mean_size": 3.0}, "CCSD(T) on a cluster against r²SCAN+rVV10": {"on_each_member's_sign": {"agree": 2, "disagree": 0}, "on_each_pair's_order": {"agree": 1, "disagree": 0}, "mean_difference": 0.105, "mean_absolute_difference_as_percent_of_the_mean_size": 5.2, "mean_absolute_difference_in_changes_between_members_as_percent_of_their_mean_size": 3.0}, "RPBE against r²SCAN+rVV10": {"on_each_member's_sign": {"agree": 2, "disagree": 0}, "on_each_pair's_order": {"agree": 1, "disagree": 0}, "mean_difference": -0.63, "mean_absolute_difference_as_percent_of_the_mean_size": 31.0, "mean_absolute_difference_in_changes_between_members_as_percent_of_their_mean_size": 2.0}}}]}